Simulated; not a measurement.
{"material": "amorphous Sb₂₄Ga₁₉Se₅₀S₇", "family": "selector and phase-change alloys", "design": {"base": "Se", "second": "Ga", "second_percent": 19, "third": "Sb", "third_percent": 24, "fourth": "S", "fourth_percent": 7}, "nominal_atomic_percent": {"Ga": 19.0, "S": 7.0, "Sb": 24.0, "Se": 50.0}, "method": "A learned potential (a NEP) cooled 6 melts of about 100 atoms (starting temperature 1200 K) at 0.7 K/ps, under 0.3 GPa, and another, PET-MAD, annealed them. r²SCAN+rVV10 then relaxed each glass's atoms and volume at 0 K. The melts were cooled under a load, which was chosen to bring six trial glasses near their measured densities. So fast a quench leaves more disorder than a real glass has, and the composition may really crystallise or unmix. VASP then calculated the cells in r²SCAN+rVV10 at one k-point, without spin. A cell counts as relaxed if no force is over 0.15 eV/Å. A learned potential proposes how the ions follow a strain or a field, and directions in which it slides are pinned. That can leave one cell's modulus a fifth too high. The moduli are Voigt's averages, an upper bound. Neighbours are counted within 0.4 Å of the sum of their covalent radii but not across four-membered rings, and their means are over the atoms. The mean bond length averages each kind of bond's median. The formation energy is from the elements' crystals and molecules, whose runs had their own cutoff and k-meshes, with no correction. The electrons' responses are plain r²SCAN's. The spectrum is of independent electrons on a finer mesh, with the empty bands raised by HSE06's shift. Tauc's line is fitted where α is 100,000 to 400,000 per cm. The index is at 1550 nm, from that spectrum alone. The index leaves out the defects' absorption, below the Tauc gap or under 0.25 eV in r²SCAN. A nearly gapless cell's index can be a fifth from the others'.", "check_against_measurements": {"summary": "Against measurements on chalcogenide films and glasses, this method's mean error, and its root-mean-square error in a change, were: density 3% low and 4% (32 cases, and 1 with no value); Young's modulus 14% low and 20% (32 cases); index 7% high and 11% (18 cases); dielectric constant κ 4% high and 24% (8 cases, and 2 with no value); Tauc gap 22% low and 29% (27 cases). Over amorphous materials of all sorts, they were 1% high and 2% for 50 bond lengths, and 1% high and 13% for 53 coordination numbers. Between like materials the Tauc gap did no better than predicting no change. There were too few cases to judge dielectric constant κ. No formation energy or thermal conductivity was compared.", "properties": {"density": {"bar": "met", "least_change_taken_as_resolved": "10%"}, "Young's modulus": {"bar": "missed, with an error in a change of 20%, against a bar of 13% and 44% for predicting no change", "least_change_taken_as_resolved": "22%"}, "refractive index": {"bar": "missed, with an error in a change of 11%, against a bar of 3.5% and 22% for predicting no change", "least_change_taken_as_resolved": "13%"}, "mean bond length": {"bar": "missed, with an error in a change of 2.7% among films, against a bar of 2% and 22% for predicting no change", "least_change_taken_as_resolved": "4%"}, "mean coordination number": {"bar": "missed, with an error in a change of 13% (15% among films), against a bar of 10% and 69% for predicting no change", "least_change_taken_as_resolved": "17%"}}, "failed": {"Tauc gap, between like materials": "an error in a change of 29%, against a bar of 9% and 24% for predicting no change"}}, "remarks": ["Tauc's line is fitted to the cells' mean r²SCAN spectrum of independent electrons, raised by that much, where α is 100,000 to 400,000 cm⁻¹."], "density_g_per_cm3": {"mean": 4.949, "standard_error": 0.034, "cells": 6}, "youngs_modulus_gpa": {"mean": 26.679, "standard_error": 0.986, "cells": 6}, "refractive_index": {"mean": 3.092, "standard_error": 0.028, "cells": 4}, "static_dielectric_constant": {"mean": 21.584, "standard_error": 0.561, "cells": 4}, "tauc_gap_ev": {"mean": 1.315, "standard_error": 0.056, "cells": 4}, "mean_coordination": {"mean": 2.863, "standard_error": 0.007, "cells": 6}, "mean_bond_length_angstrom": {"mean": 2.533, "standard_error": 0.002, "cells": 6}, "formation_energy_ev_per_atom": {"mean": -0.383, "standard_error": 0.004, "cells": 6}, "reuss_lower_bound_on_youngs_modulus_gpa": 25.031, "neighbours": {"Ga": {"S": {"number": 0.605, "median_distance_angstrom": 2.311}, "Se": {"number": 3.368, "median_distance_angstrom": 2.426}}, "S": {"Ga": {"number": 1.643, "median_distance_angstrom": 2.311}, "Sb": {"number": 0.833, "median_distance_angstrom": 2.502}}, "Sb": {"S": {"number": 0.243, "median_distance_angstrom": 2.502}, "Sb": {"number": 0.667, "median_distance_angstrom": 2.954}, "Se": {"number": 2.229, "median_distance_angstrom": 2.648}}, "Se": {"Ga": {"number": 1.28, "median_distance_angstrom": 2.426}, "Sb": {"number": 1.07, "median_distance_angstrom": 2.648}}}, "spectrum": {"note": "Near and below the gap it includes the defect states that so fast a quench leaves.", "photon_energy_ev": [0.3, 0.8, 1.3, 1.8, 2.3, 2.8, 3.3, 3.8, 4.3], "epsilon_2": [0.0, 0.0, 0.717, 2.353, 5.637, 8.179, 10.155, 11.154, 11.079]}, "notes_on_the_results": {"remarks": ["HSE06's highest filled and lowest empty levels at Γ, which may be a defect's, lie 1.16, 1.22, 1.10, 0.98 eV apart in the cells. It puts the six levels on each side of the gap 0.39 eV further apart, on average, than r²SCAN does.", "The cells' own indices are 3.154, 3.058, 3.122, 3.033, and those cells' mean density is 4.995 g/cm³."]}, "run_times": ["melt and quench on a learned NEP in LAMMPS, and an anneal on PET-MAD-S 1.6, 6 runs (98 to 102 atoms): 777 to 1,399 s each on 4 vCPUs (AMD EPYC, Intel Xeon).", "r²SCAN+rVV10 relaxation in VASP, 6 runs (98 to 102 atoms): 633 to 1,966 s each on 16 vCPUs (AMD EPYC).", "r²SCAN response to a field in VASP, 4 runs (98 to 102 atoms): 1,187 to 7,247 s each on 16 vCPUs (AMD EPYC, Intel Xeon).", "r²SCAN+rVV10 force constants in VASP, 4 runs (98 to 102 atoms): 376 to 816 s each on 16 vCPUs (AMD EPYC, Intel Xeon).", "r²SCAN+rVV10 elastic constants in VASP, 6 runs (98 to 102 atoms): 679 to 1,713 s each on 16 vCPUs (AMD EPYC, Intel Xeon).", "HSE06 levels in VASP, 4 runs (98 to 102 atoms): 154 to 292 s each on 16 vCPUs (AMD EPYC, Intel Xeon).", "r²SCAN optical spectrum in VASP, 4 runs (98 to 102 atoms): 424 to 905 s each on 16 vCPUs (AMD EPYC, Intel Xeon)."]}